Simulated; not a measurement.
{"material": "Rh(111) on Li₃PO₄(110) (lithiophosphate structure)", "family": "metal films on oxides and halides", "design": {"metal": "Rh(111)", "substrate": "Li3PO4(110)"}, "interface": "Rh(111) on Li₃PO₄(110) (lithiophosphate structure)", "metal_structure": "fcc", "model": "A clean film on a clean face, at 0 K. It is strained to a common cell with at least six of its atoms to a layer, and never to a smaller one or a multiple of that, even where the two lattices match, so it usually meets the face at many different sites. The work of adhesion is the work to part them, or twice the metal's surface energy if that is less. The contact angle follows from it by the Young–Dupré equation.", "method": "r²SCAN+rVV10 with PAW at 450 eV, in the DFT code. The learned potential PET-MAD searched for the face's reconstruction and the film's placing, and DFT relaxed the lowest that it found, with the ceramic's lower half held and the film's outer layers rigid. There is no dipole correction. Each material's crystal and surface energy, and an insulator's band edges, were calculated once beforehand, and aren't among this design's timed runs.", "check_against_measurements": {"summary": "The work of adhesion was compared with published wetting, mostly read at second hand (Harding 1970, Ogino 1973, Li 1992, Gladkikh 2015, and others). Nearly all is of liquid drops, whose works were divided by 0.78, the median ratio of the liquids' measured tensions to the calculated surface energies. On 46 pairs, changes were 0.73 J/m² off, against 0.84 for predicting none, but changes of substrate alone were no better than predicting none, and Fe, Co and Ni on silica came out about 1 J/m² too low. So the least change is supported only for a change of metal. A single contact angle, fitted to all pairs, does better, at 0.60. Pairs that reacted in the laboratory were left out, though some are allowed here, such as Ti on MgO. The angle was not scored, and the height and the barrier are unchecked. Three pairs that were found later, on Y₂O₃ and BaTiO₃, were missed by 0.4 to 0.6 J/m², and leave those figures nearly as they are. Only 16 of the listed crystals were compared, so the rest are unchecked, as are films of Sb, Bi and compounds.", "properties": {"work of adhesion": {"bar": "missed, with an error in a change of 0.73 J/m² where at most 0.45 was allowed, and 73% of signs right where 80% were needed", "least_change_taken_as_resolved": "0.8 J/m²"}}, "failed": {"a work of adhesion's change between two substrates": "an error in a change of 0.68 J/m², against a bar of 0.45 and 0.60 for predicting no change"}}, "work_of_adhesion_J_per_m2": 0.74, "work_to_part_J_per_m2": 0.74, "work_to_part_before_sides_relax_J_per_m2": 0.85, "work_to_part_by_PET_MAD_J_per_m2": 0.43, "given_back_as_sides_relax_J_per_m2": {"film": 0.04, "ceramic": 0.07}, "contact_angle_degrees": 136, "metal_surface_energy_J_per_m2": 2.67, "ceramic_surface_energy_mean_of_both_faces_J_per_m2": 0.68, "first_layer_above_highest_ceramic_atom_angstrom": 2.21, "first_layer_to_nearest_ceramic_atom": {"Rh–Li": {"least_angstrom": 2.66, "mean_angstrom": 2.88, "film_atoms": 6, "film_atoms_near_the_least": 4, "near_means_within_angstrom": 0.35}, "Rh–O": {"least_angstrom": 2.19, "mean_angstrom": 3.02, "film_atoms": 6, "film_atoms_near_the_least": 1, "near_means_within_angstrom": 0.35}, "Rh–P": {"least_angstrom": 3.47, "mean_angstrom": 3.93, "film_atoms": 6, "film_atoms_near_the_least": 2, "near_means_within_angstrom": 0.35}}, "in_the_top_angstrom_of_a_cell_of_the_bare_face": "3 Li and 3 O", "area_angstrom2": 38.4, "film_principal_strains": [0.0376, -0.0072], "angle_as_laid_between_film_shortest_in_plane_bond_and_face_shortest_repeat_degrees": 28.9, "k_mesh": [5, 3, 1], "electron_barrier_with_HSE06_edges_eV": 4.64, "ceramic_HSE06_gap_on_its_mesh_eV": 8.09, "barrier_range_over_the_middle_atoms_eV": 0.22, "barrier_definition": "The bulk's HSE06 conduction edge, lined up on the electrostatic potential at the slab's middle atoms, less the slab's r²SCAN+rVV10 Fermi level. The range is the span of those atoms' line-ups. That span is between single sites of a thin, relaxed slab, and isn't the mean's error. In 173 test designs the innermost atoms alone moved the mean by at most about 0.25 eV.", "bulk_HSE06_and_r2SCAN_edges_seconds_on_16_CPUs": 37, "crystals": ["Li₃PO₄ is indexed in Pmn21, with a = 6.056 Å, b = 5.193 Å, c = 4.814 Å, as DFT relaxed it. It started from the Crystallography Open Database's entry 9012500, which PET-MAD relaxed first."], "structure_relaxed_by_PET_MAD": {"cell_angstrom": [[0.0, 4.814, 0.0], [-7.978, 0.0, 0.0], [0.0, 0.0, 30.448]], "elements": ["Li", "O", "Li", "O", "Li", "O", "P", "O", "O", "P", "O", "Li", "O", "Li", "O", "Li", "Li", "O", "Li", "O", "Li", "O", "P", "O", "O", "P", "O", "Li", "O", "Li", "O", "Li", "Li", "O", "Li", "O", "Li", "O", "P", "O", "O", "P", "O", "Li", "O", "Li", "O", "Li", "Rh", "Rh", "Rh", "Rh", "Rh", "Rh", "Rh", "Rh", "Rh", "Rh", "Rh", "Rh", "Rh", "Rh", "Rh", "Rh", "Rh", "Rh", "Rh", "Rh", "Rh", "Rh", "Rh", "Rh"], "positions_angstrom": [[-0.429, 2.362, 5.5], [-0.697, 0.496, 5.542], [-6.888, 4.764, 5.764], [-6.638, 2.904, 5.896], [-3.347, 2.373, 6.387], [-3.081, 0.528, 6.429], [-1.663, 4.804, 6.629], [-1.699, 3.248, 6.589], [-6.134, 0.833, 7.226], [-6.155, 2.376, 7.259], [-4.726, 2.889, 7.559], [-4.468, 0.008, 7.633], [-1.143, 0.432, 8.03], [-1.027, 2.416, 8.252], [-7.118, 2.849, 8.376], [-7.283, 0.006, 8.583], [-3.927, 2.405, 9.32], [-4.097, 0.448, 9.508], [-2.206, 4.809, 9.596], [-2.061, 2.87, 9.834], [-6.733, 2.399, 10.225], [-6.485, 0.468, 10.342], [-5.052, 4.768, 10.616], [-5.071, 3.226, 10.638], [-1.561, 0.818, 11.194], [-1.576, 2.359, 11.212], [-0.142, 2.871, 11.489], [-7.876, 4.8, 11.59], [-4.565, 0.464, 11.997], [-4.402, 2.396, 12.21], [-2.525, 2.851, 12.33], [-2.7, 4.813, 12.535], [-7.32, 2.404, 13.234], [-7.49, 0.433, 13.437], [-5.583, -0.002, 13.547], [-5.45, 2.846, 13.792], [-2.145, 2.412, 14.208], [-1.894, 0.476, 14.325], [-0.459, 4.773, 14.566], [-0.48, 3.232, 14.6], [-4.877, 0.83, 15.187], [-4.924, 2.374, 15.167], [-3.536, 2.94, 15.448], [-3.21, 4.797, 15.673], [-7.888, 0.498, 15.906], [-7.79, 2.358, 16.123], [-5.959, 2.889, 16.22], [-6.133, 4.772, 16.265], [-3.449, 7.75, 18.461], [-2.147, 5.344, 18.506], [-6.11, 7.71, 18.4], [-4.767, 5.36, 18.517], [-8.822, 7.78, 18.537], [-7.513, 5.331, 18.463], [-3.474, 4.504, 20.622], [-2.154, 6.918, 20.636], [-6.148, 4.509, 20.58], [-4.807, 6.937, 20.617], [-8.792, 4.528, 20.649], [-7.44, 6.924, 20.587], [-3.476, 6.092, 22.761], [-2.146, 3.686, 22.761], [-6.135, 6.092, 22.761], [-4.805, 3.686, 22.761], [-8.794, 6.092, 22.761], [-7.465, 3.686, 22.761], [-3.476, 7.697, 24.948], [-2.146, 5.29, 24.948], [-6.135, 7.697, 24.948], [-4.805, 5.29, 24.948], [-8.794, 7.697, 24.948], [-7.465, 5.29, 24.948]]}, "structure_relaxed_by_DFT": {"cell_angstrom": [[0.0, 4.814, 0.0], [-7.978, 0.0, 0.0], [0.0, 0.0, 30.448]], "elements": ["Li", "O", "Li", "O", "Li", "O", "P", "O", "O", "P", "O", "Li", "O", "Li", "O", "Li", "Li", "O", "Li", "O", "Li", "O", "P", "O", "O", "P", "O", "Li", "O", "Li", "O", "Li", "Li", "O", "Li", "O", "Li", "O", "P", "O", "O", "P", "O", "Li", "O", "Li", "O", "Li", "Rh", "Rh", "Rh", "Rh", "Rh", "Rh", "Rh", "Rh", "Rh", "Rh", "Rh", "Rh", "Rh", "Rh", "Rh", "Rh", "Rh", "Rh", "Rh", "Rh", "Rh", "Rh", "Rh", "Rh"], "positions_angstrom": [[-0.429, 2.362, 5.5], [-0.697, 0.496, 5.542], [-6.888, 4.764, 5.764], [-6.638, 2.904, 5.896], [-3.347, 2.373, 6.387], [-3.081, 0.528, 6.429], [-1.663, 4.804, 6.629], [-1.699, 3.248, 6.589], [-6.134, 0.833, 7.226], [-6.155, 2.376, 7.259], [-4.726, 2.889, 7.559], [-4.468, 0.008, 7.633], [-1.143, 0.432, 8.03], [-1.027, 2.416, 8.252], [-7.118, 2.849, 8.376], [-7.283, 0.006, 8.583], [-3.927, 2.405, 9.32], [-4.097, 0.448, 9.508], [-2.206, 4.809, 9.596], [-2.061, 2.87, 9.834], [-6.733, 2.399, 10.225], [-6.485, 0.468, 10.342], [-5.052, 4.768, 10.616], [-5.071, 3.226, 10.638], [-1.561, 0.82, 11.199], [-1.575, 2.364, 11.214], [-0.141, 2.877, 11.488], [-7.875, 4.808, 11.596], [-4.562, 0.468, 11.994], [-4.398, 2.401, 12.208], [-2.522, 2.86, 12.333], [-2.698, 4.821, 12.546], [-7.313, 2.415, 13.236], [-7.479, 0.45, 13.44], [-5.577, 0.011, 13.545], [-5.439, 2.866, 13.778], [-2.144, 2.429, 14.225], [-1.879, 0.496, 14.332], [-0.445, 4.788, 14.572], [-0.471, 3.246, 14.594], [-4.867, 0.846, 15.164], [-4.922, 2.39, 15.157], [-3.538, 2.96, 15.457], [-3.206, 4.821, 15.666], [-7.866, 0.509, 15.911], [-7.796, 2.376, 16.109], [-5.966, 2.895, 16.201], [-6.108, 4.779, 16.243], [-3.458, 7.742, 18.436], [-2.158, 5.335, 18.489], [-6.11, 7.71, 18.381], [-4.772, 5.354, 18.5], [-8.831, 7.772, 18.518], [-7.527, 5.325, 18.424], [-3.478, 4.495, 20.613], [-2.157, 6.912, 20.622], [-6.15, 4.503, 20.566], [-4.815, 6.926, 20.604], [-8.79, 4.517, 20.632], [-7.454, 6.915, 20.573], [-3.479, 6.084, 22.725], [-2.15, 3.677, 22.725], [-6.138, 6.084, 22.725], [-4.809, 3.677, 22.725], [-8.798, 6.084, 22.725], [-7.468, 3.677, 22.725], [-3.479, 7.688, 24.913], [-2.15, 5.282, 24.913], [-6.138, 7.688, 24.913], [-4.809, 5.282, 24.913], [-8.798, 7.688, 24.913], [-7.468, 5.282, 24.913]]}, "run_times": ["search of a film's placings with PET-MAD (72 atoms): 53 s on 16 vCPUs (AMD EPYC).", "r²SCAN+rVV10 relaxation of a slab, 5 runs (24 to 72 atoms): 25 to 74 s each on 16 vCPUs (AMD EPYC).", "r²SCAN+rVV10 levels of a slab (72 atoms): 42 s on 16 vCPUs (AMD EPYC)."]}